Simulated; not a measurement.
{"formula": "Yb4Mg4Fe3H22", "space_group": "P-43m", "property": "Seebeck coefficient against doping and temperature", "of": {"carriers": "holes"}, "method": {"name": "Boltzmann equation at a constant relaxation time, on r²SCAN's bands with spin–orbit coupling", "program": "The DFT code and BoltzTraP2 26.3.1", "known_error": "In our tests on six undoped semimetals at 300 K, it had the wrong sign in four, and missed the measured coefficients by 9 to 177 μV/K. In later tests with the DFT code on ScAs and WSi₂, whose bands overlap by over 1 eV, it had the right signs, and missed their small coefficients by up to 7 μV/K. In our tests on 18 doped crystals with gaps under 1 eV in r²SCAN, it missed 76 measured coefficients by 24 μV/K in the median, and nine in ten by under 100."}, "notes": ["BoltzTraP2 interpolated the bands from 30 k-points that symmetry leaves distinct, and misses further points near the edges by about 1 meV.", "The undoped values hang on the gap, and the coefficient above all on the assumption that electrons and holes have the same relaxation time.", "Each mass is that of one parabolic band with as many holes and the same conductivity or Seebeck coefficient. Those are of the holes alone, and count the undoped crystal's own among them.", "While one sign of carrier conducts, the coefficient depends on how the relaxation time changes with energy, and not on its length. The second set of values has scattering in proportion to the density of states, which in doped crystals missed measurements by more, nearly always falling short, and sometimes had the wrong sign.", "Doping only moves the Fermi level in the static crystal's bands, which is crude at 10²¹ per cm³. Phonon drag and polarons are left out, and whether the crystal can be so doped or so heated isn't calculated.", "The remaining notes are on the crystal's structure and ground state.", "r²SCAN binds trivalent Yb too weakly, by about 0.6 eV for each Yb atom beyond its usual error, and divalent YbCl₂ by 0.4, in our tests against measurement."], "caution": "Some of these results are doubtful; see the notes after them.", "structure": {"cell": {"a": 6.573}, "sites": [["Yb", "4e", 0.2078, 0.2078, 0.2078], ["Mg", "4e", 0.712, 0.712, 0.712], ["Fe", "3c", 0, 0.5, 0.5], ["H", "4e", 0.8745, 0.8745, 0.8745], ["H", "6g", 0.2382, 0.5, 0.5], ["H", "12h", 0.2597, 0.5, 0]], "relaxed_in": "r²SCAN", "starting_structure": "a calculated one from the Materials Project"}, "values": {"net_doping_per_cm3": [1e+18, 1e+19, 1e+20, 1e+21], "seebeck_coefficient_microvolt_per_K": {"300 K": [-102, -102, -104, -119], "600 K": [-104, -104, -105, -113], "900 K": [-104, -104, -104, -110]}, "seebeck_coefficient_with_scattering_by_density_of_states_microvolt_per_K": {"300 K": [-82, -82, -84, -100], "600 K": [-77, -78, -78, -85], "900 K": [-86, -86, -86, -91]}, "conductivity_over_relaxation_time_1e18_per_ohm_m_s": {"300 K": [16, 16, 15, 12], "600 K": [38, 38, 38, 33], "900 K": [60, 60, 59, 55]}, "undoped_seebeck_coefficient_microvolt_per_K": {"300 K": -102, "600 K": -104, "900 K": -104}, "undoped_seebeck_coefficient_with_scattering_by_density_of_states_microvolt_per_K": {"300 K": -82, "600 K": -77, "900 K": -86}, "undoped_conductivity_over_relaxation_time_1e18_per_ohm_m_s": {"300 K": 16, "600 K": 38, "900 K": 60}, "undoped_carriers_of_each_sign_per_cm3": {"300 K": 8.1e+20, "600 K": 1.9e+21, "900 K": 3.2e+21}, "fermi_level_below_the_valence_band_top_eV": {"300 K": [-0.08, -0.08, -0.08, -0.06], "600 K": [-0.16, -0.16, -0.16, -0.14], "900 K": [-0.22, -0.22, -0.22, -0.2]}, "conductivity_mass_in_electron_masses": {"300 K": [680, 680, 680, 700], "600 K": [990, 990, 990, 990], "900 K": [1100, 1100, 1100, 1100]}, "seebeck_mass_in_electron_masses": {"300 K": [41, 41, 41, 41], "600 K": [35, 35, 35, 35], "900 K": [24, 24, 24, 24]}, "gap_of_these_bands_eV": 0.0}, "ground_state": {"method": "r²SCAN", "program": "dft", "energy_above_hull_meV_per_atom": 0, "magnetic_order": "none"}, "notes_on_the_results": {"notes": ["The undoped crystal's own electrons and holes change the coefficient by 10 μV/K or more up to 10²¹ per cm³ at 300 K, up to 10²¹ at 600 K and up to 10²¹ at 900 K, and the second set's often at heavier doping and lower temperature too. Those values, of which some even have their sign reversed, hang on the gap, and on giving electrons and holes the same relaxation time. r²SCAN can close a real gap. HSE06 gives these bands a gap of 1.35 eV.", "The holes are so heavy that they may hop rather than move in bands, which the calculation assumes.", "The bands have next to no gap or overlap, against a gap or overlap of under 0.05 eV without spin–orbit coupling. A narrow gap or an overlap can change much with the method, and these results with it. r²SCAN puts empty f bands too low and filled ones too high, so these results would be unreliable if the narrow f bands of Yb lay near a band edge, which this calculation doesn't tell.", "Within 0.3 eV of their top, the valence bands have maxima at X (one valley), at M (one valley, shared by 4 bands, 0.01 eV lower), at R (one valley, shared by 7 bands, 0.04 eV lower), at M (one valley, 0.08 eV lower) and further off at other points. Valleys with a barrier of under 15 meV between them count as one.", "The holes are so heavy that their band is probably the f band of Yb, so these values are unreliable.", "If the real crystal has a gap, even HSE06 may leave it too narrow or closed, since the structure was relaxed without one, which can move the bonds that set it.", "No doping that was calculated gives the coefficient the carriers' own sign, so they have no power factor.", "The remaining notes are on the crystal's structure and ground state.", "r²SCAN puts ytterbium's filled 4f states too high, which often closes a gap. In that functional the crystal's electrons nearly fill whole bands, so the real one may well be a semiconductor.", "Spin–orbit coupling takes the ground state's density of states at the Fermi level from 0.16 to 2.80 per eV per atom. So large a change may come from a sharp peak, and is then unreliable."]}, "run_times": {"this_property": ["r²SCAN+SOC single point with band energies, 2 runs (33 atoms, 256 k-points): 62 s (bands at 14 k-points) and 1.9 min (bands at 40 k-points) on 16 vCPUs (Intel Xeon).", "BoltzTraP2, band interpolation and Boltzmann transport (33 atoms, 40 bands, 30 irreducible k-points): 7 s on 4 vCPUs (Intel Xeon).", "BoltzTraP2, band interpolation and search for valleys (33 atoms, 40 bands, 30 irreducible k-points): 3 s on 4 vCPUs (AMD EPYC).", "Together these used 48 vCPU-minutes."]}}